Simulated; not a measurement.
{"formula": "Na2NiO2", "space_group": "Cmc2_1", "property": "electric field gradients and quadrupole couplings", "method": {"name": "r²SCAN+U (U = 2.4 eV on Ni)", "program": "our DFT code", "known_error": "In our tests on 74 crystals, none a known magnet or with a U, 83 quadrupole couplings lay typically 10% from the measured ones, but small ones can be far off, and in four salts with nearly degenerate d orbitals Fe's Mössbauer splittings were mostly 1.6 to 3 times too large."}, "notes": ["The gradients are for atoms at rest. Vzz is the tensor's principal value of largest size. A coupling is the size of eQVzz/h, for the isotope's tabulated quadrupole moment Q (Stone, IAEA, INDC(NDS)-0833, 2021). A site's number counts its element's sites in the structure's order.", "The gradient at Ni is less sure than the known error says. In our repeats of gradients over 0.3 × 10²¹ V/m² that passed our other checks, our DFT code's and VASP's sizes differed by over a quarter at 17 of 48 sites of Ni and 12 of 44 of Ir, against 4% of all others.", "The remaining notes are on the crystal's structure and ground state.", "In a compound of low-spin Fe, Co or Ni without moments, the gap in r²SCAN+U can be too wide as well as too narrow."], "values": {"sites": {"Na1": {"Vzz_1e21_V_per_m2": 1.73, "asymmetry": 0.78, "Vzz_axis": "along a", "isotope": "23Na", "quadrupole_coupling_size_MHz": 4.35, "highest_NQR_line_MHz": 2.39}, "Na2": {"Vzz_1e21_V_per_m2": -0.72, "asymmetry": 0.26, "Vzz_axis": "at 48° to its shortest bond (to O)", "isotope": "23Na", "quadrupole_coupling_size_MHz": 1.82, "highest_NQR_line_MHz": 0.92}, "Ni": {"Vzz_1e21_V_per_m2": -18.6, "asymmetry": 0.07, "isotope": "61Ni", "quadrupole_coupling_size_MHz": 72.9, "highest_NQR_line_MHz": 36.5}, "O1": {"Vzz_1e21_V_per_m2": -5.51, "asymmetry": 0.6, "isotope": "17O", "quadrupole_coupling_size_MHz": 3.41, "highest_NQR_line_MHz": 0.964}, "O2": {"Vzz_1e21_V_per_m2": -5.0, "asymmetry": 0.42, "isotope": "17O", "quadrupole_coupling_size_MHz": 3.1, "highest_NQR_line_MHz": 0.899}}}, "structure": {"cell": {"a": 2.811, "b": 10.034, "c": 8.233}, "sites": [["Na", "4a", 0, 0.1041, 0], ["Na", "4a", 0, 0.3501, 0.1781], ["Ni", "4a", 0, 0.3785, 0.8459], ["O", "4a", 0, 0.0199, 0.2578], ["O", "4a", 0, 0.2212, 0.4406]], "relaxed_in": "r²SCAN+U (U = 2.4 eV on Ni)", "starting_structure": "a measured one from the Crystallography Open Database"}, "ground_state": {"method": "r²SCAN+U", "program": "our DFT code", "energy_above_hull_meV_per_atom": 0, "magnetic_order": "none"}, "run_times": {"this_property": ["Our DFT code, r²SCAN+U single point with electric field gradients (10 atoms, 432 k-points): 27 s on 4 vCPUs (AMD EPYC)."]}}